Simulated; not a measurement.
{"material": "amorphous Y₀.₆B₀.₄O₀.₉₁N₀.₃₉ on GaN", "family": "amorphous insulators on GaN and silicon carbide", "design": {"channel": "GaN", "host": "Y", "guest": "B", "share": 0.4, "nitrogen": 0.3}, "what": "one periodic stack of amorphous Y₀.₆B₀.₄O₀.₉₁N₀.₃₉ and GaN(0001), with two interfaces", "formula": "Ga120Y30B20H18N142O51", "method": "Quenched from the melt with the learned potential PET-MAD, and partly relaxed in r²SCAN with the channel's inner planes held. The barriers use this stack's line-up, HSE06 edges for the channel, and dielectric-dependent PBE0 edges for the vibrating glass. The channel is two mirrored halves, whose backs are capped with hydrogen and face each other across a gap.", "check_against_measurements": {"summary": "Barriers for holes were compared with 18 photoemission values from three groups, mostly of simple oxides on GaN. A change of insulator within one group's values was 0.63 eV off, against 1.03 eV for predicting no change, but among the metal oxides alone it was hardly better than predicting no change. Barriers for electrons failed the same check (1.6 eV off, no better than no change), and oxynitrides, the interface's own dipole and the other properties are unchecked.", "properties": {"barrier for holes": {"bar": "missed, with an error in a change of 0.63 eV, where 0.5 was allowed and predicting no change gives 1.03", "least_change_taken_as_resolved": "0.65 eV"}}, "failed": {"barrier for electrons": "an error in a change of 1.63 eV, against a bar of 0.50 and 1.60 for predicting no change"}}, "known_limit": "Against 12 measured cases on GaN and SiC, ten of this method's conduction edges were within about 0.8 eV, as often high as low. MgO's was about 3 eV too low, and that of an oxide of Al and Ti 1.5 eV too high. So a change in the barrier for electrons between insulators was no better than predicting none.", "caveats": ["By our own rule, a cell is partly crystallised if its cations' strongest Bragg peak is over half a perfect crystal's. Glassy ones have 0.15 to 0.4 of it, and some lie between.", "The hybrid's gaps of these glasses can miss those of real films by about 2 eV either way. Silica's is 9.9 eV against a measured 8.9 (Afanas'ev and Stesmans, 2000), and MgO's barriers on GaN are 2.3 eV for holes and 0.1 for electrons, against a measured 1.2 and 2.8 (Supardan and colleagues, 2019)."], "quench_ps": 13.8, "partly_crystallised": false, "strongest_bragg_peak_of_the_cations": 0.242, "barriers_ev": {"electrons": 1.511, "holes": 0.2}, "r2scan_gap_at_one_k_point_ev": 1.007, "largest_force_left_ev_angstrom": 0.181, "structure_from_learned_potential": {"lattice_angstrom": [[9.567, 5.524, 0.0], [-9.567, 5.524, 0.0], [0.0, 0.0, 46.362]], "sites_fractional": [["Ga", 0.0151, 0.5025, 0.6057], ["Ga", 0.1669, 0.8301, 0.6063], ["Ga", 0.0023, 0.9957, 0.6041], ["Ga", 0.1547, 0.3239, 0.6067], ["Ga", 0.3495, 0.6643, 0.6066], ["Ga", 0.3294, 0.1634, 0.6053], ["Ga", 0.4983, 0.4939, 0.602], ["Ga", 0.672, 0.8445, 0.6048], ["Ga", 0.4933, 0.9915, 0.6053], ["Ga", 0.6661, 0.3333, 0.6033], ["Ga", 0.8339, 0.6678, 0.6074], ["Ga", 0.8281, 0.1696, 0.6069], ["N", 0.1784, 0.6675, 0.5925], ["N", 0.3301, 0.9972, 0.5916], ["N", 0.1655, 0.1654, 0.5911], ["N", 0.328, 0.4896, 0.5918], ["N", 0.5026, 0.8316, 0.5898], ["N", 0.4986, 0.3285, 0.59], ["N", 0.6671, 0.6688, 0.5927], ["N", 0.8399, 0.0084, 0.5913], ["N", 0.6621, 0.1647, 0.5913], ["N", 0.8412, 0.5021, 0.594], ["N", 0.9989, 0.8269, 0.5913], ["N", 0.994, 0.3313, 0.5912], ["Ga", 0.1689, 0.6673, 0.5499], ["Ga", 0.3331, 0.9996, 0.5495], ["Ga", 0.1668, 0.1671, 0.5493], ["Ga", 0.3316, 0.4987, 0.5494], ["Ga", 0.4999, 0.8329, 0.5487], ["Ga", 0.4993, 0.3318, 0.5483], ["Ga", 0.6675, 0.6681, 0.5495], ["Ga", 0.8345, 0.0018, 0.5493], ["Ga", 0.6662, 0.1657, 0.5493], ["Ga", 0.8353, 0.501, 0.5499], ["Ga", 0.0002, 0.8324, 0.5493], ["Ga", 0.9988, 0.3325, 0.5492], ["N", 0.0, 0.5, 0.5354], ["N", 0.1667, 0.8333, 0.5354], ["N", 0.0, 0.0, 0.5354], ["N", 0.1667, 0.3333, 0.5354], ["N", 0.3333, 0.6667, 0.5354], ["N", 0.3333, 0.1667, 0.5354], ["N", 0.5, 0.5, 0.5354], ["N", 0.6667, 0.8333, 0.5354], ["N", 0.5, 0.0, 0.5354], ["N", 0.6667, 0.3333, 0.5354], ["N", 0.8333, 0.6667, 0.5354], ["N", 0.8333, 0.1667, 0.5354], ["Ga", 0.0, 0.5, 0.4931], ["Ga", 0.1667, 0.8333, 0.4931], ["Ga", 0.0, 0.0, 0.4931], ["Ga", 0.1667, 0.3333, 0.4931], ["Ga", 0.3333, 0.6667, 0.4931], ["Ga", 0.3333, 0.1667, 0.4931], ["Ga", 0.5, 0.5, 0.4931], ["Ga", 0.6667, 0.8333, 0.4931], ["Ga", 0.5, 0.0, 0.4931], ["Ga", 0.6667, 0.3333, 0.4931], ["Ga", 0.8333, 0.6667, 0.4931], ["Ga", 0.8333, 0.1667, 0.4931], ["N", 0.1667, 0.6667, 0.4793], ["N", 0.3333, 1.0, 0.4793], ["N", 0.1667, 0.1667, 0.4793], ["N", 0.3333, 0.5, 0.4793], ["N", 0.5, 0.8333, 0.4793], ["N", 0.5, 0.3333, 0.4793], ["N", 0.6667, 0.6667, 0.4793], ["N", 0.8333, 1.0, 0.4793], ["N", 0.6667, 0.1667, 0.4793], ["N", 0.8333, 0.5, 0.4793], ["N", 0.0, 0.8333, 0.4793], ["N", 1.0, 0.3333, 0.4793], ["Ga", 0.1667, 0.6667, 0.4371], ["Ga", 0.3333, 1.0, 0.4371], ["Ga", 0.1667, 0.1667, 0.4371], ["Ga", 0.3333, 0.5, 0.4371], ["Ga", 0.5, 0.8333, 0.4371], ["Ga", 0.5, 0.3333, 0.4371], ["Ga", 0.6667, 0.6667, 0.4371], ["Ga", 0.8333, 1.0, 0.4371], ["Ga", 0.6667, 0.1667, 0.4371], ["Ga", 0.8333, 0.5, 0.4371], ["Ga", 0.0, 0.8333, 0.4371], ["Ga", 1.0, 0.3333, 0.4371], ["N", 0.0, 0.5, 0.4233], ["N", 0.1667, 0.8333, 0.4233], ["N", 0.0, 0.0, 0.4233], ["N", 0.1667, 0.3333, 0.4233], ["N", 0.3333, 0.6667, 0.4233], ["N", 0.3333, 0.1667, 0.4233], ["N", 0.5, 0.5, 0.4233], ["N", 0.6667, 0.8333, 0.4233], ["N", 0.5, 0.0, 0.4233], ["N", 0.6667, 0.3333, 0.4233], ["N", 0.8333, 0.6667, 0.4233], ["N", 0.8333, 0.1667, 0.4233], ["Ga", 0.0, 0.5, 0.3811], ["Ga", 0.1667, 0.8333, 0.3811], ["Ga", 0.0, 0.0, 0.3811], ["Ga", 0.1667, 0.3333, 0.3811], ["Ga", 0.3333, 0.6667, 0.3811], ["Ga", 0.3333, 0.1667, 0.3811], ["Ga", 0.5, 0.5, 0.3811], ["Ga", 0.6667, 0.8333, 0.3811], ["Ga", 0.5, 0.0, 0.3811], ["Ga", 0.6667, 0.3333, 0.3811], ["Ga", 0.8333, 0.6667, 0.3811], ["Ga", 0.8333, 0.1667, 0.3811], ["N", 0.1667, 0.6667, 0.3673], ["N", 0.3333, 1.0, 0.3673], ["N", 0.1667, 0.1667, 0.3673], ["N", 0.3333, 0.5, 0.3673], ["N", 0.5, 0.8333, 0.3673], ["N", 0.5, 0.3333, 0.3673], ["N", 0.6667, 0.6667, 0.3673], ["N", 0.8333, 1.0, 0.3673], ["N", 0.6667, 0.1667, 0.3673], ["N", 0.8333, 0.5, 0.3673], ["N", 0.0, 0.8333, 0.3673], ["N", 1.0, 0.3333, 0.3673], ["H", 0.3333, 1.0, 0.3453], ["H", 0.1667, 0.1667, 0.3453], ["H", 0.3333, 0.5, 0.3453], ["H", 0.5, 0.8333, 0.3453], ["H", 0.6667, 0.6667, 0.3453], ["H", 0.6667, 0.1667, 0.3453], ["H", 0.8333, 0.5, 0.3453], ["H", 0.0, 0.8333, 0.3453], ["H", 1.0, 0.3333, 0.3453], ["Ga", 0.0063, 0.5012, 0.9981], ["Ga", 0.1445, 0.8208, 0.0014], ["Ga", 0.9986, 0.0043, 0.9986], ["Ga", 0.1708, 0.3374, 0.008], ["Ga", 0.3342, 0.6827, 0.9964], ["Ga", 0.3291, 0.1589, 0.9966], ["Ga", 0.507, 0.5066, 0.0012], ["Ga", 0.6711, 0.8294, 0.9982], ["Ga", 0.5079, 0.0067, 0.0015], ["Ga", 0.6641, 0.3351, 0.0023], ["Ga", 0.8543, 0.6748, 0.0019], ["Ga", 0.8348, 0.1722, 0.0035], ["N", 0.1653, 0.6654, 0.0139], ["N", 0.3287, 0.9913, 0.0119], ["N", 0.1707, 0.1696, 0.0136], ["N", 0.3372, 0.5111, 0.0119], ["N", 0.5049, 0.8367, 0.0128], ["N", 0.4927, 0.3312, 0.0132], ["N", 0.6781, 0.6674, 0.0142], ["N", 0.8296, 0.0019, 0.0138], ["N", 0.6683, 0.1719, 0.0157], ["N", 0.8372, 0.4973, 0.013], ["N", 0.001, 0.8474, 0.0177], ["N", 0.0034, 0.3362, 0.0159], ["Ga", 0.1668, 0.6662, 0.0558], ["Ga", 0.3322, 0.9985, 0.0552], ["Ga", 0.1668, 0.1641, 0.0563], ["Ga", 0.3357, 0.504, 0.0562], ["Ga", 0.501, 0.8335, 0.0553], ["Ga", 0.4979, 0.3323, 0.0557], ["Ga", 0.6693, 0.668, 0.0561], ["Ga", 0.8329, 0.9989, 0.0557], ["Ga", 0.6665, 0.1669, 0.0573], ["Ga", 0.8344, 0.4998, 0.0559], ["Ga", 0.0003, 0.8352, 0.0579], ["Ga", 0.9991, 0.3341, 0.0577], ["N", 0.0, 0.5, 0.0698], ["N", 0.1667, 0.8333, 0.0698], ["N", 0.0, 0.0, 0.0698], ["N", 0.1667, 0.3333, 0.0698], ["N", 0.3333, 0.6667, 0.0698], ["N", 0.3333, 0.1667, 0.0698], ["N", 0.5, 0.5, 0.0698], ["N", 0.6667, 0.8333, 0.0698], ["N", 0.5, 0.0, 0.0698], ["N", 0.6667, 0.3333, 0.0698], ["N", 0.8333, 0.6667, 0.0698], ["N", 0.8333, 0.1667, 0.0698], ["Ga", 0.0, 0.5, 0.112], ["Ga", 0.1667, 0.8333, 0.112], ["Ga", 0.0, 0.0, 0.112], ["Ga", 0.1667, 0.3333, 0.112], ["Ga", 0.3333, 0.6667, 0.112], ["Ga", 0.3333, 0.1667, 0.112], ["Ga", 0.5, 0.5, 0.112], ["Ga", 0.6667, 0.8333, 0.112], ["Ga", 0.5, 0.0, 0.112], ["Ga", 0.6667, 0.3333, 0.112], ["Ga", 0.8333, 0.6667, 0.112], ["Ga", 0.8333, 0.1667, 0.112], ["N", 0.1667, 0.6667, 0.1258], ["N", 0.3333, 1.0, 0.1258], ["N", 0.1667, 0.1667, 0.1258], ["N", 0.3333, 0.5, 0.1258], ["N", 0.5, 0.8333, 0.1258], ["N", 0.5, 0.3333, 0.1258], ["N", 0.6667, 0.6667, 0.1258], ["N", 0.8333, 1.0, 0.1258], ["N", 0.6667, 0.1667, 0.1258], ["N", 0.8333, 0.5, 0.1258], ["N", 0.0, 0.8333, 0.1258], ["N", 1.0, 0.3333, 0.1258], ["Ga", 0.1667, 0.6667, 0.1681], ["Ga", 0.3333, 1.0, 0.1681], ["Ga", 0.1667, 0.1667, 0.1681], ["Ga", 0.3333, 0.5, 0.1681], ["Ga", 0.5, 0.8333, 0.1681], ["Ga", 0.5, 0.3333, 0.1681], ["Ga", 0.6667, 0.6667, 0.1681], ["Ga", 0.8333, 1.0, 0.1681], ["Ga", 0.6667, 0.1667, 0.1681], ["Ga", 0.8333, 0.5, 0.1681], ["Ga", 0.0, 0.8333, 0.1681], ["Ga", 1.0, 0.3333, 0.1681], ["N", 0.0, 0.5, 0.1819], ["N", 0.1667, 0.8333, 0.1819], ["N", 0.0, 0.0, 0.1819], ["N", 0.1667, 0.3333, 0.1819], ["N", 0.3333, 0.6667, 0.1819], ["N", 0.3333, 0.1667, 0.1819], ["N", 0.5, 0.5, 0.1819], ["N", 0.6667, 0.8333, 0.1819], ["N", 0.5, 0.0, 0.1819], ["N", 0.6667, 0.3333, 0.1819], ["N", 0.8333, 0.6667, 0.1819], ["N", 0.8333, 0.1667, 0.1819], ["Ga", 0.0, 0.5, 0.2241], ["Ga", 0.1667, 0.8333, 0.2241], ["Ga", 0.0, 0.0, 0.2241], ["Ga", 0.1667, 0.3333, 0.2241], ["Ga", 0.3333, 0.6667, 0.2241], ["Ga", 0.3333, 0.1667, 0.2241], ["Ga", 0.5, 0.5, 0.2241], ["Ga", 0.6667, 0.8333, 0.2241], ["Ga", 0.5, 0.0, 0.2241], ["Ga", 0.6667, 0.3333, 0.2241], ["Ga", 0.8333, 0.6667, 0.2241], ["Ga", 0.8333, 0.1667, 0.2241], ["N", 0.1667, 0.6667, 0.2379], ["N", 0.3333, 1.0, 0.2379], ["N", 0.1667, 0.1667, 0.2379], ["N", 0.3333, 0.5, 0.2379], ["N", 0.5, 0.8333, 0.2379], ["N", 0.5, 0.3333, 0.2379], ["N", 0.6667, 0.6667, 0.2379], ["N", 0.8333, 1.0, 0.2379], ["N", 0.6667, 0.1667, 0.2379], ["N", 0.8333, 0.5, 0.2379], ["N", 0.0, 0.8333, 0.2379], ["N", 1.0, 0.3333, 0.2379], ["H", 0.3333, 1.0, 0.2599], ["H", 0.1667, 0.1667, 0.2599], ["H", 0.3333, 0.5, 0.2599], ["H", 0.5, 0.8333, 0.2599], ["H", 0.6667, 0.6667, 0.2599], ["H", 0.6667, 0.1667, 0.2599], ["H", 0.8333, 0.5, 0.2599], ["H", 0.0, 0.8333, 0.2599], ["H", 1.0, 0.3333, 0.2599], ["Y", 0.3696, 0.482, 0.8018], ["O", 0.7972, 0.7253, 0.8082], ["O", 0.3933, 0.6528, 0.6453], ["Y", 0.1982, 0.1744, 0.74], ["B", 0.9745, 0.9243, 0.7487], ["Y", 0.0815, 0.4775, 0.858], ["N", 0.2334, 0.9384, 0.8317], ["N", 0.3308, 0.4174, 0.7239], ["Y", 0.4616, 0.7046, 0.7441], ["O", 0.0663, 0.5117, 0.6477], ["N", 0.1395, 0.1371, 0.8657], ["O", 0.0371, 0.2742, 0.9302], ["B", 0.3465, 0.9023, 0.7189], ["B", 0.4649, 0.1105, 0.7487], ["N", 0.9469, 0.4657, 0.7644], ["N", 0.8382, 0.3896, 0.8317], ["O", 0.6495, 0.3488, 0.6442], ["Y", 0.8213, 0.3143, 0.731], ["Y", 0.8624, 0.0332, 0.866], ["N", 0.3935, 0.9165, 0.8934], ["O", 0.4207, 0.206, 0.7455], ["Y", 0.2422, 0.4974, 0.9268], ["O", 0.6783, 0.4791, 0.8796], ["N", 0.6598, 0.8712, 0.8398], ["B", 0.1934, 0.4039, 0.7171], ["O", 0.6118, 0.9242, 0.761], ["O", 0.8509, 0.211, 0.9634], ["B", 0.7652, 0.211, 0.6746], ["B", 0.3736, 0.0294, 0.8318], ["B", 0.6576, 0.0626, 0.7656], ["O", 0.0793, 0.3111, 0.7358], ["O", 0.0094, 0.9775, 0.6434], ["O", 0.8421, 0.8603, 0.6946], ["Y", 0.5317, 0.4024, 0.9257], ["N", 0.5058, 0.1256, 0.8343], ["O", 0.3168, 0.7183, 0.958], ["B", 0.7818, 0.5752, 0.8969], ["Y", 0.8826, 0.5313, 0.6723], ["B", 0.1066, 0.4171, 0.6623], ["N", 0.6049, 0.1551, 0.7579], ["O", 0.5503, 0.1995, 0.92], ["N", 0.0848, 0.6757, 0.8361], ["Y", 0.6577, 0.2861, 0.8002], ["Y", 0.129, 0.5915, 0.7914], ["B", 0.8295, 0.2973, 0.8509], ["N", 0.6336, 0.4719, 0.8018], ["N", 0.9857, 0.9996, 0.9593], ["N", 0.1747, 0.4604, 0.69], ["O", 0.49, 0.6423, 0.9208], ["Y", 0.6389, 0.6947, 0.6636], ["N", 0.5218, 0.358, 0.6856], ["N", 0.693, 0.8929, 0.6455], ["O", 0.5464, 0.0637, 0.9609], ["Y", 0.772, 0.9092, 0.7915], ["Y", 0.4742, 0.1263, 0.67], ["O", 0.5134, 0.4742, 0.6428], ["O", 0.6327, 0.6784, 0.7148], ["Y", 0.4779, 0.7773, 0.8873], ["O", 0.9136, 0.669, 0.8858], ["O", 0.6607, 0.1516, 0.695], ["O", 0.1052, 0.7892, 0.7892], ["O", 0.1464, 0.9039, 0.9181], ["Y", 0.1288, 0.0734, 0.8153], ["Y", 0.0136, 0.2586, 0.7835], ["O", 0.8794, 0.3333, 0.6839], ["B", 0.6746, 0.6127, 0.7956], ["Y", 0.2963, 0.3289, 0.6726], ["Y", 0.1511, 0.1197, 0.9261], ["B", 0.5646, 0.3952, 0.6571], ["O", 0.3159, 0.3416, 0.9261], ["O", 0.2132, 0.6262, 0.8922], ["O", 0.9118, 0.9563, 0.9047], ["O", 0.1327, 0.4222, 0.8176], ["O", 0.3745, 0.9675, 0.7453], ["O", 0.1591, 0.8105, 0.6457], ["Y", 0.1716, 0.8084, 0.8781], ["Y", 0.5473, 0.4356, 0.7285], ["O", 0.3131, 0.1134, 0.9582], ["Y", 0.9342, 0.0825, 0.6675], ["O", 0.9972, 0.7136, 0.9719], ["O", 0.7515, 0.5852, 0.9252], ["O", 0.8107, 0.6572, 0.6481], ["O", 0.3295, 0.1683, 0.645], ["B", 0.5783, 0.192, 0.9487], ["N", 0.3203, 0.6105, 0.7771], ["N", 0.1049, 0.302, 0.6467], ["O", 0.0409, 0.6912, 0.6985], ["O", 0.6309, 0.3171, 0.9627], ["O", 0.9369, 0.0729, 0.8209], ["O", 0.075, 0.915, 0.7337], ["O", 0.5231, 0.5415, 0.9618], ["O", 0.2132, 0.3948, 0.8772], ["B", 0.561, 0.6701, 0.9473], ["O", 0.2281, 0.2594, 0.7898], ["O", 0.5915, 0.6537, 0.78], ["O", 0.3091, 0.9557, 0.696], ["N", 0.7666, 0.1395, 0.6487], ["O", 0.7835, 0.1357, 0.7808], ["O", 0.4511, 0.6226, 0.8429], ["B", 0.7711, 0.7828, 0.7176], ["Y", 0.5873, 0.1106, 0.8809], ["Y", 0.8238, 0.5832, 0.8391], ["B", 0.6422, 0.9904, 0.6474], ["B", 0.1824, 0.2689, 0.8706], ["Y", 0.3342, 0.9223, 0.9389], ["O", 0.0495, 0.4477, 0.9615], ["B", 0.9774, 0.3108, 0.9515], ["Y", 0.8031, 0.0121, 0.9373], ["O", 0.3585, 0.7867, 0.7147], ["O", 0.8335, 0.7989, 0.7449], ["Y", 0.0918, 0.9073, 0.6801], ["O", 0.7802, 0.4902, 0.7194], ["O", 0.6707, 0.9759, 0.8973], ["O", 0.1353, 0.1307, 0.6942], ["B", 0.1387, 0.7994, 0.8179], ["B", 0.5598, 0.7423, 0.8373], ["N", 0.8507, 0.2337, 0.8727], ["Y", 0.9311, 0.7989, 0.934], ["Y", 0.2658, 0.7158, 0.6697], ["N", 0.6595, 0.8034, 0.9579], ["N", 0.502, 0.967, 0.6457], ["Y", 0.962, 0.6608, 0.7427], ["N", 0.9914, 0.0291, 0.7678]]}, "structure_after_r2scan": {"lattice_angstrom": [[9.567, 5.524, 0.0], [-9.567, 5.524, 0.0], [0.0, 0.0, 46.362]], "sites_fractional": [["Ga", 0.0155, 0.5021, 0.6061], ["Ga", 0.169, 0.8306, 0.606], ["Ga", 0.0034, 0.9962, 0.6043], ["Ga", 0.157, 0.3244, 0.6065], ["Ga", 0.3486, 0.6649, 0.6067], ["Ga", 0.3321, 0.1642, 0.6051], ["Ga", 0.5002, 0.4951, 0.6022], ["Ga", 0.6718, 0.8435, 0.6048], ["Ga", 0.4955, 0.9926, 0.6051], ["Ga", 0.6678, 0.3334, 0.6029], ["Ga", 0.8363, 0.6677, 0.6074], ["Ga", 0.8304, 0.1698, 0.6073], ["N", 0.178, 0.6669, 0.5923], ["N", 0.3322, 0.998, 0.5914], ["N", 0.1672, 0.1653, 0.5911], ["N", 0.3301, 0.4908, 0.5916], ["N", 0.5032, 0.8315, 0.5897], ["N", 0.5009, 0.3302, 0.5898], ["N", 0.6694, 0.6694, 0.5927], ["N", 0.8407, 0.0082, 0.5914], ["N", 0.6652, 0.1655, 0.5912], ["N", 0.8426, 0.5025, 0.5935], ["N", 0.0007, 0.8279, 0.5913], ["N", 0.9955, 0.3314, 0.5913], ["Ga", 0.1689, 0.6671, 0.55], ["Ga", 0.3333, 0.9997, 0.5495], ["Ga", 0.167, 0.1671, 0.5494], ["Ga", 0.3318, 0.4988, 0.5495], ["Ga", 0.4999, 0.8327, 0.5488], ["Ga", 0.4994, 0.3321, 0.5484], ["Ga", 0.6679, 0.6682, 0.5497], ["Ga", 0.8347, 0.0021, 0.5495], ["Ga", 0.6667, 0.1658, 0.5493], ["Ga", 0.8358, 0.5013, 0.55], ["Ga", 0.0003, 0.8325, 0.5495], ["Ga", 0.9988, 0.3326, 0.5494], ["N", 0.0, 0.5, 0.5354], ["N", 0.1667, 0.8333, 0.5354], ["N", 0.0, 0.0, 0.5354], ["N", 0.1667, 0.3333, 0.5354], ["N", 0.3333, 0.6667, 0.5354], ["N", 0.3333, 0.1667, 0.5354], ["N", 0.5, 0.5, 0.5354], ["N", 0.6667, 0.8333, 0.5354], ["N", 0.5, 0.0, 0.5354], ["N", 0.6667, 0.3333, 0.5354], ["N", 0.8333, 0.6667, 0.5354], ["N", 0.8333, 0.1667, 0.5354], ["Ga", 0.0, 0.5, 0.4931], ["Ga", 0.1667, 0.8333, 0.4931], ["Ga", 0.0, 0.0, 0.4931], ["Ga", 0.1667, 0.3333, 0.4931], ["Ga", 0.3333, 0.6667, 0.4931], ["Ga", 0.3333, 0.1667, 0.4931], ["Ga", 0.5, 0.5, 0.4931], ["Ga", 0.6667, 0.8333, 0.4931], ["Ga", 0.5, 0.0, 0.4931], ["Ga", 0.6667, 0.3333, 0.4931], ["Ga", 0.8333, 0.6667, 0.4931], ["Ga", 0.8333, 0.1667, 0.4931], ["N", 0.1667, 0.6667, 0.4793], ["N", 0.3333, 1.0, 0.4793], ["N", 0.1667, 0.1667, 0.4793], ["N", 0.3333, 0.5, 0.4793], ["N", 0.5, 0.8333, 0.4793], ["N", 0.5, 0.3333, 0.4793], ["N", 0.6667, 0.6667, 0.4793], ["N", 0.8333, 1.0, 0.4793], ["N", 0.6667, 0.1667, 0.4793], ["N", 0.8333, 0.5, 0.4793], ["N", 0.0, 0.8333, 0.4793], ["N", 1.0, 0.3333, 0.4793], ["Ga", 0.1667, 0.6667, 0.4371], ["Ga", 0.3333, 1.0, 0.4371], ["Ga", 0.1667, 0.1667, 0.4371], ["Ga", 0.3333, 0.5, 0.4371], ["Ga", 0.5, 0.8333, 0.4371], ["Ga", 0.5, 0.3333, 0.4371], ["Ga", 0.6667, 0.6667, 0.4371], ["Ga", 0.8333, 1.0, 0.4371], ["Ga", 0.6667, 0.1667, 0.4371], ["Ga", 0.8333, 0.5, 0.4371], ["Ga", 0.0, 0.8333, 0.4371], ["Ga", 1.0, 0.3333, 0.4371], ["N", 0.0, 0.5, 0.4233], ["N", 0.1667, 0.8333, 0.4233], ["N", 0.0, 0.0, 0.4233], ["N", 0.1667, 0.3333, 0.4233], ["N", 0.3333, 0.6667, 0.4233], ["N", 0.3333, 0.1667, 0.4233], ["N", 0.5, 0.5, 0.4233], ["N", 0.6667, 0.8333, 0.4233], ["N", 0.5, 0.0, 0.4233], ["N", 0.6667, 0.3333, 0.4233], ["N", 0.8333, 0.6667, 0.4233], ["N", 0.8333, 0.1667, 0.4233], ["Ga", 0.0, 0.5, 0.3811], ["Ga", 0.1667, 0.8333, 0.3811], ["Ga", 0.0, 0.0, 0.3811], ["Ga", 0.1667, 0.3333, 0.3811], ["Ga", 0.3333, 0.6667, 0.3811], ["Ga", 0.3333, 0.1667, 0.3811], ["Ga", 0.5, 0.5, 0.3811], ["Ga", 0.6667, 0.8333, 0.3811], ["Ga", 0.5, 0.0, 0.3811], ["Ga", 0.6667, 0.3333, 0.3811], ["Ga", 0.8333, 0.6667, 0.3811], ["Ga", 0.8333, 0.1667, 0.3811], ["N", 0.1667, 0.6667, 0.3673], ["N", 0.3333, 1.0, 0.3673], ["N", 0.1667, 0.1667, 0.3673], ["N", 0.3333, 0.5, 0.3673], ["N", 0.5, 0.8333, 0.3673], ["N", 0.5, 0.3333, 0.3673], ["N", 0.6667, 0.6667, 0.3673], ["N", 0.8333, 1.0, 0.3673], ["N", 0.6667, 0.1667, 0.3673], ["N", 0.8333, 0.5, 0.3673], ["N", 0.0, 0.8333, 0.3673], ["N", 1.0, 0.3333, 0.3673], ["H", 0.3333, 1.0, 0.3453], ["H", 0.1667, 0.1667, 0.3453], ["H", 0.3333, 0.5, 0.3453], ["H", 0.5, 0.8333, 0.3453], ["H", 0.6667, 0.6667, 0.3453], ["H", 0.6667, 0.1667, 0.3453], ["H", 0.8333, 0.5, 0.3453], ["H", 0.0, 0.8333, 0.3453], ["H", 1.0, 0.3333, 0.3453], ["Ga", 0.0044, 0.4991, 0.9979], ["Ga", 0.1407, 0.8191, 0.0005], ["Ga", 0.9953, 0.0035, 0.9974], ["Ga", 0.1687, 0.3373, 0.0073], ["Ga", 0.3313, 0.6831, 0.9961], ["Ga", 0.3267, 0.1588, 0.9958], ["Ga", 0.5039, 0.5069, 0.0006], ["Ga", 0.6682, 0.8286, 0.9974], ["Ga", 0.5051, 0.0053, 0.0008], ["Ga", 0.6621, 0.3339, 0.0016], ["Ga", 0.8518, 0.6739, 0.0014], ["Ga", 0.8329, 0.1714, 0.0028], ["N", 0.162, 0.6647, 0.0137], ["N", 0.3261, 0.9909, 0.0114], ["N", 0.1684, 0.169, 0.0131], ["N", 0.3348, 0.5113, 0.0121], ["N", 0.5026, 0.8362, 0.0126], ["N", 0.4917, 0.3318, 0.0127], ["N", 0.676, 0.6666, 0.0137], ["N", 0.8269, 0.0009, 0.0135], ["N", 0.6662, 0.171, 0.0154], ["N", 0.8355, 0.4964, 0.0127], ["N", 0.9987, 0.8468, 0.0173], ["N", 0.0007, 0.3347, 0.0159], ["Ga", 0.1664, 0.6663, 0.0556], ["Ga", 0.3316, 0.9982, 0.0548], ["Ga", 0.1666, 0.164, 0.0558], ["Ga", 0.3353, 0.504, 0.0559], ["Ga", 0.5008, 0.8336, 0.055], ["Ga", 0.4976, 0.3324, 0.0553], ["Ga", 0.6692, 0.6679, 0.0557], ["Ga", 0.8324, 0.9988, 0.0553], ["Ga", 0.6663, 0.1668, 0.0569], ["Ga", 0.8342, 0.4997, 0.0556], ["Ga", 0.0001, 0.8354, 0.0575], ["Ga", 0.9987, 0.3338, 0.0575], ["N", 0.0, 0.5, 0.0698], ["N", 0.1667, 0.8333, 0.0698], ["N", 0.0, 0.0, 0.0698], ["N", 0.1667, 0.3333, 0.0698], ["N", 0.3333, 0.6667, 0.0698], ["N", 0.3333, 0.1667, 0.0698], ["N", 0.5, 0.5, 0.0698], ["N", 0.6667, 0.8333, 0.0698], ["N", 0.5, 0.0, 0.0698], ["N", 0.6667, 0.3333, 0.0698], ["N", 0.8333, 0.6667, 0.0698], ["N", 0.8333, 0.1667, 0.0698], ["Ga", 0.0, 0.5, 0.112], ["Ga", 0.1667, 0.8333, 0.112], ["Ga", 0.0, 0.0, 0.112], ["Ga", 0.1667, 0.3333, 0.112], ["Ga", 0.3333, 0.6667, 0.112], ["Ga", 0.3333, 0.1667, 0.112], ["Ga", 0.5, 0.5, 0.112], ["Ga", 0.6667, 0.8333, 0.112], ["Ga", 0.5, 0.0, 0.112], ["Ga", 0.6667, 0.3333, 0.112], ["Ga", 0.8333, 0.6667, 0.112], ["Ga", 0.8333, 0.1667, 0.112], ["N", 0.1667, 0.6667, 0.1258], ["N", 0.3333, 1.0, 0.1258], ["N", 0.1667, 0.1667, 0.1258], ["N", 0.3333, 0.5, 0.1258], ["N", 0.5, 0.8333, 0.1258], ["N", 0.5, 0.3333, 0.1258], ["N", 0.6667, 0.6667, 0.1258], ["N", 0.8333, 1.0, 0.1258], ["N", 0.6667, 0.1667, 0.1258], ["N", 0.8333, 0.5, 0.1258], ["N", 0.0, 0.8333, 0.1258], ["N", 1.0, 0.3333, 0.1258], ["Ga", 0.1667, 0.6667, 0.1681], ["Ga", 0.3333, 1.0, 0.1681], ["Ga", 0.1667, 0.1667, 0.1681], ["Ga", 0.3333, 0.5, 0.1681], ["Ga", 0.5, 0.8333, 0.1681], ["Ga", 0.5, 0.3333, 0.1681], ["Ga", 0.6667, 0.6667, 0.1681], ["Ga", 0.8333, 1.0, 0.1681], ["Ga", 0.6667, 0.1667, 0.1681], ["Ga", 0.8333, 0.5, 0.1681], ["Ga", 0.0, 0.8333, 0.1681], ["Ga", 1.0, 0.3333, 0.1681], ["N", 0.0, 0.5, 0.1819], ["N", 0.1667, 0.8333, 0.1819], ["N", 0.0, 0.0, 0.1819], ["N", 0.1667, 0.3333, 0.1819], ["N", 0.3333, 0.6667, 0.1819], ["N", 0.3333, 0.1667, 0.1819], ["N", 0.5, 0.5, 0.1819], ["N", 0.6667, 0.8333, 0.1819], ["N", 0.5, 0.0, 0.1819], ["N", 0.6667, 0.3333, 0.1819], ["N", 0.8333, 0.6667, 0.1819], ["N", 0.8333, 0.1667, 0.1819], ["Ga", 0.0, 0.5, 0.2241], ["Ga", 0.1667, 0.8333, 0.2241], ["Ga", 0.0, 0.0, 0.2241], ["Ga", 0.1667, 0.3333, 0.2241], ["Ga", 0.3333, 0.6667, 0.2241], ["Ga", 0.3333, 0.1667, 0.2241], ["Ga", 0.5, 0.5, 0.2241], ["Ga", 0.6667, 0.8333, 0.2241], ["Ga", 0.5, 0.0, 0.2241], ["Ga", 0.6667, 0.3333, 0.2241], ["Ga", 0.8333, 0.6667, 0.2241], ["Ga", 0.8333, 0.1667, 0.2241], ["N", 0.1667, 0.6667, 0.2379], ["N", 0.3333, 1.0, 0.2379], ["N", 0.1667, 0.1667, 0.2379], ["N", 0.3333, 0.5, 0.2379], ["N", 0.5, 0.8333, 0.2379], ["N", 0.5, 0.3333, 0.2379], ["N", 0.6667, 0.6667, 0.2379], ["N", 0.8333, 1.0, 0.2379], ["N", 0.6667, 0.1667, 0.2379], ["N", 0.8333, 0.5, 0.2379], ["N", 0.0, 0.8333, 0.2379], ["N", 1.0, 0.3333, 0.2379], ["H", 0.3333, 1.0, 0.2599], ["H", 0.1667, 0.1667, 0.2599], ["H", 0.3333, 0.5, 0.2599], ["H", 0.5, 0.8333, 0.2599], ["H", 0.6667, 0.6667, 0.2599], ["H", 0.6667, 0.1667, 0.2599], ["H", 0.8333, 0.5, 0.2599], ["H", 0.0, 0.8333, 0.2599], ["H", 1.0, 0.3333, 0.2599], ["Y", 0.3706, 0.4867, 0.8058], ["O", 0.7938, 0.7295, 0.8116], ["O", 0.3847, 0.6521, 0.6452], ["Y", 0.2079, 0.1749, 0.7398], ["B", 0.9895, 0.9218, 0.7494], ["Y", 0.0673, 0.4633, 0.859], ["N", 0.192, 0.9171, 0.8349], ["N", 0.3422, 0.4205, 0.7215], ["Y", 0.4639, 0.7024, 0.7452], ["O", 0.061, 0.5069, 0.6479], ["N", 0.1296, 0.1482, 0.8669], ["O", 0.0264, 0.2794, 0.9268], ["B", 0.3518, 0.9059, 0.7191], ["B", 0.4771, 0.118, 0.7507], ["N", 0.9811, 0.475, 0.7616], ["N", 0.7773, 0.3591, 0.8244], ["O", 0.6547, 0.3503, 0.6433], ["Y", 0.8247, 0.3131, 0.7336], ["Y", 0.8599, 0.0469, 0.864], ["N", 0.3828, 0.9112, 0.8918], ["O", 0.4374, 0.2194, 0.7503], ["Y", 0.2392, 0.5, 0.9265], ["O", 0.6612, 0.4648, 0.8815], ["N", 0.6597, 0.9066, 0.8357], ["B", 0.2026, 0.4045, 0.716], ["O", 0.605, 0.9236, 0.7633], ["O", 0.8495, 0.2087, 0.9627], ["B", 0.7684, 0.2069, 0.6761], ["B", 0.3292, 0.0145, 0.8361], ["B", 0.6688, 0.0658, 0.7634], ["O", 0.0927, 0.3027, 0.7338], ["O", 0.0116, 0.9801, 0.6434], ["O", 0.8504, 0.8622, 0.6952], ["Y", 0.5178, 0.3906, 0.9264], ["N", 0.4563, 0.1231, 0.8371], ["O", 0.3126, 0.7208, 0.9579], ["B", 0.7639, 0.567, 0.8982], ["Y", 0.8754, 0.5219, 0.6738], ["B", 0.1084, 0.4161, 0.6621], ["N", 0.613, 0.1598, 0.7617], ["O", 0.5431, 0.1904, 0.9198], ["N", 0.0543, 0.6529, 0.8373], ["Y", 0.5777, 0.275, 0.8011], ["Y", 0.1431, 0.6008, 0.7922], ["B", 0.8052, 0.2923, 0.8444], ["N", 0.602, 0.4838, 0.8063], ["N", 0.9799, 0.0008, 0.9582], ["N", 0.1775, 0.4595, 0.6895], ["O", 0.4843, 0.6441, 0.92], ["Y", 0.6491, 0.6988, 0.6644], ["N", 0.5357, 0.364, 0.6854], ["N", 0.6921, 0.8898, 0.6452], ["O", 0.5429, 0.0579, 0.9606], ["Y", 0.7837, 0.9195, 0.7891], ["Y", 0.4787, 0.127, 0.6703], ["O", 0.5199, 0.4781, 0.6427], ["O", 0.6409, 0.6835, 0.7157], ["Y", 0.4757, 0.7803, 0.8861], ["O", 0.8938, 0.6613, 0.8868], ["O", 0.6609, 0.1442, 0.6958], ["O", 0.091, 0.7771, 0.7905], ["O", 0.1371, 0.9015, 0.9178], ["Y", 0.1242, 0.0791, 0.8149], ["Y", 0.0331, 0.2801, 0.7805], ["O", 0.8803, 0.3294, 0.686], ["B", 0.6655, 0.6284, 0.7992], ["Y", 0.3048, 0.3347, 0.6722], ["Y", 0.1403, 0.1159, 0.9236], ["B", 0.5721, 0.3984, 0.6565], ["O", 0.3045, 0.3378, 0.9248], ["O", 0.1929, 0.6155, 0.8935], ["O", 0.9029, 0.9566, 0.9036], ["O", 0.129, 0.4254, 0.8187], ["O", 0.3842, 0.9804, 0.7443], ["O", 0.1655, 0.8137, 0.6452], ["Y", 0.1505, 0.7889, 0.8792], ["Y", 0.5545, 0.4422, 0.7277], ["O", 0.3163, 0.1221, 0.9569], ["Y", 0.9459, 0.0887, 0.669], ["O", 0.9916, 0.7148, 0.971], ["O", 0.7337, 0.5819, 0.9263], ["O", 0.8178, 0.658, 0.6481], ["O", 0.3391, 0.1733, 0.6446], ["B", 0.5747, 0.1862, 0.9484], ["N", 0.3094, 0.5802, 0.7743], ["N", 0.1101, 0.3028, 0.6463], ["O", 0.0453, 0.6867, 0.697], ["O", 0.63, 0.3124, 0.9621], ["O", 0.9377, 0.0895, 0.819], ["O", 0.0838, 0.9118, 0.7323], ["O", 0.5078, 0.5382, 0.9612], ["O", 0.2364, 0.4156, 0.8744], ["B", 0.5535, 0.6687, 0.9465], ["O", 0.2397, 0.2672, 0.7907], ["O", 0.5981, 0.6803, 0.7823], ["O", 0.3125, 0.9529, 0.6954], ["N", 0.7734, 0.1399, 0.6496], ["O", 0.8146, 0.1348, 0.7651], ["O", 0.4301, 0.6735, 0.8392], ["B", 0.7805, 0.7864, 0.7185], ["Y", 0.5744, 0.111, 0.8787], ["Y", 0.8028, 0.5671, 0.8392], ["B", 0.6471, 0.9922, 0.6475], ["B", 0.1899, 0.2833, 0.8706], ["Y", 0.3297, 0.9244, 0.9375], ["O", 0.0494, 0.445, 0.9616], ["B", 0.9732, 0.3105, 0.9502], ["Y", 0.7924, 0.0099, 0.9358], ["O", 0.357, 0.7858, 0.7167], ["O", 0.8436, 0.8036, 0.7456], ["Y", 0.0934, 0.9043, 0.6795], ["O", 0.7865, 0.4946, 0.7217], ["O", 0.6662, 0.9828, 0.8957], ["O", 0.1476, 0.1313, 0.6936], ["B", 0.1064, 0.7792, 0.8199], ["B", 0.5453, 0.7876, 0.8326], ["N", 0.8457, 0.2479, 0.8673], ["Y", 0.9195, 0.7968, 0.9331], ["Y", 0.2595, 0.7115, 0.6713], ["N", 0.6551, 0.8012, 0.9571], ["N", 0.5101, 0.9749, 0.645], ["Y", 0.9772, 0.6603, 0.7423], ["N", 0.0145, 0.025, 0.7695]]}, "definitions": "The barrier for holes is the channel's valence edge less the insulator's, and that for electrons is the insulator's conduction edge less the channel's. By our own rule, the glass's valence edge passes over one filled level for every 20 anions, which in oxides usually puts it 0.2 to 0.7 eV under the highest, and with nitrogen can put it further. Its conduction edge passes over up to as many empty levels that are spread over fewer than ten atoms.", "run_times": ["r²SCAN and HSE06 on the channel's crystal (4 atoms): 11 s on 16 vCPUs (Intel Xeon).", "melt, quench and vibrations of the glass with PET-MAD, 6 runs (115 atoms): 1,959 to 2,576 s each on 4 vCPUs (AMD EPYC).", "r²SCAN relaxation of the glass in the DFT code, 6 runs (115 atoms): 217 to 849 s each on 16 vCPUs (Intel Xeon).", "levels of the glass in the DFT code, once with HSE06 and twice with dielectric-dependent PBE0, 6 runs (115 atoms): 375 to 1,295 s each on 16 vCPUs (Intel Xeon).", "melt and quench of the insulator on the channel with PET-MAD, 10 runs (291 atoms): 919 to 2,145 s each on 16 vCPUs (AMD EPYC).", "r²SCAN relaxation of the stack in the DFT code, 10 runs (381 atoms): 495 to 1,134 s each on 16 vCPUs (Intel Xeon)."]}